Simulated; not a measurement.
{"fragment": "SiI2", "formula": "SiI2", "face": "NbSi₂(10-12)", "about": "Part of a network of reactions for the thermal atomic layer deposition of NbSi2 on itself. The slab was cut from the crystal at rev-vdW-DF2's lattice (a = 4.810, c = 6.607 Å), and is 7.6 Å thick, with its lowest 52% of atoms held and Si outermost. In rev-vdW-DF2 it had the lowest surface energy, by only 1 to 3%, of 24 endings of 6 low-index faces that aren't polar, each in its smallest cell, at chemical potentials midway between those of the film's equilibria with its two neighbouring solids. In rev-vdW-DF2's tests of this slab with Cl, CO and an adatom, a finer k-mesh than the energies' moved an energy of adsorption by up to 0.006 eV (0.5%), a wider cell (where the site was the same) by 0.01 eV (1.0%), and more held layers by 0.03 eV (2.5%), where the percentages are of those energies' mean size.", "method": "Plane-wave PAW DFT. rev-vdW-DF2 made the structures and vibrations, from starts that learned potentials proposed, and r²SCAN+rVV10, optB88-vdW and RPBE are single points on those structures. optB88-vdW is close kin to rev-vdW-DF2, so their agreement shows little, and RPBE has no dispersion, so it binds large fragments too weakly. A star marks what is adsorbed. Each fragment is alone in its cell on a clean face, where a film that grows is crowded and rough. Energies are electronic, with no zero-point energy unless they say so. The slab is Nb27Si60, with its lowest 45 atoms held, in a cell of 1.53 nm² by 25 Å, with a dipole correction. Its k-mesh is 2×2 shifted for structures and 3×3 shifted for energies, which are extrapolated from a Gaussian smearing of 0.2 eV. Each energy had a search for lower electronic states. rev-vdW-DF2's also tested for a magnet, and the other methods have spin only where it found one. Free molecules and solids were relaxed in rev-vdW-DF2 too, in cells and meshes of their own, and each method has one cutoff for them and the slab. Atoms count as bonded within 1.22 times the sum of their covalent radii plus 0.1 Å, and hollows of different stacking aren't told apart. Wavenumbers are with the slab held still, so by the reduced mass the stretch of a bond to one of its atoms is too low, by up to about half where that atom is much the lighter.", "search": "The learned potential PET-MAD relaxed 112 starts, which were made by docking it at random sites. It then tried 64 changes to the lowest. Another learned potential relaxed 144 more starts. DFT relaxed 5 of the proposed structures.", "known_errors": ["Against 9 binding energies of H, O and small molecules on Ru, Rh and Ir, derived from measurements, the mean absolute error was 0.33 eV (29% of the mean size) in rev-vdW-DF2, 0.49 (43%) in r²SCAN+rVV10, 0.33 (29%) in optB88-vdW and 0.29 (25%) in RPBE. In rev-vdW-DF2, all of them were too strong. RPBE's error is mostly that of NH₃ and two alkanes, which it binds too weakly or not at all. In rev-vdW-DF2, 7 differences between them of over 0.2 eV (0.61 on average) were 25% off, and 100% had the right sign. So rev-vdW-DF2 missed our pass mark (0.2 eV and 25%, with differences under 50% off and 85% right in sign). Trends between faces are barely tested. No measured case had a halogen, a precursor or a large ligand, or was on Mo or a compound.", "A random 75 early fragments were searched again, about three times as hard and from another seed. In rev-vdW-DF2 that found a state over 0.1 eV lower (3% of a mean formation energy) in 6 of them, by at most 0.8 eV. The larger ones among them had had about 50 to 65 starts on PET-MAD, where later ones have 112."], "first_starts_that_became_something_else_on_PET-MAD": {"SiI* + I*": 59, "2 I* + Si*": 16}, "adsorption_energy_eV": {"reaction": "SiI2(g) → SiI2*", "rev-vdW-DF2": -2.43, "r²SCAN+rVV10": -2.86, "optB88-vdW": -2.29, "RPBE": -1.46, "range": "1.40 eV, 62% of their mean size (0.57 eV without RPBE)", "signs": "agree"}, "formation_energy_eV": {"reaction": "2 HI(g) + SiH4(g) → SiI2* + 3 H2(g)", "rev-vdW-DF2": -2.51, "r²SCAN+rVV10": -2.68, "optB88-vdW": -2.42, "RPBE": -1.49, "range": "1.19 eV, 52% of their mean size (0.26 eV without RPBE)", "signs": "agree"}, "desorption": {"about": "Whole, by detailed balance with an ideal gas, assuming that every collision sticks with no barrier, on 15 sites a nm². It may react sooner. The adsorbate's atoms vibrate harmonically on a rigid slab, with imaginary modes and those under 50 cm⁻¹ raised to that, which understates the entropy of what is loosely bound.", "°C": [200, 300, 400], "rev-vdW-DF2_zero_point_change_on_adsorbing_eV": 0.02, "free_energy_of_adsorption_at_10_Pa_eV": {"rev-vdW-DF2": [-1.07, -0.8, -0.53], "r²SCAN+rVV10": [-1.5, -1.23, -0.97], "optB88-vdW": [-0.93, -0.66, -0.4], "RPBE": [-0.1, 0.17, 0.43]}, "log10_rate_constant_per_s": {"rev-vdW-DF2": [-7.7, -3.4, -0.4], "r²SCAN+rVV10": [-12.3, -7.2, -3.6], "optB88-vdW": [-6.3, -2.2, 0.6], "RPBE": [2.6, 5.1, 6.8], "range": [14.9, 12.3, 10.4], "range_without_RPBE": [6.0, 5.0, 4.2]}}, "in_rev-vdW-DF2": {"bonded": "I to 1 Nb; Si to 1 Nb and 3 Si", "bonds_to_the_slab_Å": {"I1–Nb(s)": [2.92], "Si2–Si(s)": [2.45, 2.65, 2.67], "Si2–Nb(s)": [2.75]}, "own_bonds_Å": {"I1–Si2": 2.84, "Si2–I3": 2.56}, "bader_charge_e": -0.41, "bader_charges_e": {"I1": -0.34, "Si2": 0.35, "I3": -0.42}, "work_function_eV": {"clean": 4.98, "with_it": 5.01}, "d_band_centre_of_the_bonded_atoms_when_clean_eV": 0.64, "largest_move_of_a_slab_atom_Å": 1.25, "wavenumbers_cm-1": "28 35 42 70 82 101 176 225 312", "poses_and_their_eV_above_it_on_the_structures_mesh": [["I to 1 Nb; Si to 1 Nb and 3 Si", 0.0], ["I to 1 Nb; Si to 1 Nb and 1 Si", 0.06], ["Si to 1 Nb and 1 Si; I to 1 Nb", 0.16], ["Si to 1 Nb and 1 Si", 0.23]], "structure_Å": "I1 0.00 0.00 1.86; Si2 2.29 1.28 0.77; I3 3.66 1.21 2.93; Nb(s) -1.42 0.08 -0.69; Si(s) 0.97 1.07 -1.54; Nb(s) 1.80 3.56 -0.68; Si(s) 3.02 -0.62 -0.60; Si(s) 4.22 2.70 -0.35"}, "doubts": ["Some of these results are doubtful; see the notes after them."], "notes_on_the_results": {"doubts": ["It moves distant atoms of the slab by up to 0.8 Å, so its energy may include a change of the face itself.", "In DFT 1 of its 5 starts didn't stay whole, and the lowest of those became SiI* + I*, so this minimum may be a high and short-lived one, whose energy is no guide to how strongly the face binds it."]}, "run_times": ["a search for a fragment's poses with the learned potential PET-MAD (90 atoms): 507 s on 16 vCPUs (AMD EPYC).", "relaxations with a learned potential, and not DFT (90 atoms): 18 s on one shared H100.", "rev-vdW-DF2 relaxation of a slab, 6 runs (87 to 90 atoms): 33 to 386 s each on 16 vCPUs (AMD EPYC, Intel Xeon).", "rev-vdW-DF2 single point on a slab, with a search for lower electronic states, 4 runs (87 to 90 atoms): 16 to 512 s each on 16 vCPUs (AMD EPYC, Intel Xeon).", "r²SCAN+rVV10 single point on a slab, with a search for lower electronic states, 2 runs (87 to 90 atoms): 89 to 97 s each on 16 vCPUs (AMD EPYC).", "optB88-vdW single point on a slab, with a search for lower electronic states, 2 runs (87 to 90 atoms): 48 to 150 s each on 16 vCPUs (AMD EPYC, Intel Xeon).", "RPBE single point on a slab, with a search for lower electronic states, 2 runs (87 to 90 atoms): 24 to 27 s each on 16 vCPUs (AMD EPYC).", "rev-vdW-DF2 force constants of an adsorbate by finite differences in the DFT code (90 atoms): 282 s on 16 vCPUs (AMD EPYC)."]}